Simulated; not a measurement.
{"material": "amorphous Sr₀.₈La₀.₂O₀.₈N₀.₂ on monolayer MoS₂", "family": "amorphous insulators on monolayer channels", "design": {"channel": "MoS2", "host": "Sr", "guest": "La", "share": 0.2, "nitrogen": 0.2}, "what": "one periodic stack of partly crystallised Sr₀.₈La₀.₂O₀.₈N₀.₂ and monolayer MoS₂, with two interfaces", "formula": "La11Mo12Sr44H8N11O48S24", "method": "A stack is periodic, with one perfect trigonal prismatic sheet of 12 formula units between the two faces of a film of the insulator. The film was melted and quenched alone by the learned potential PET-MAD, with every mass set to 25 u, and four hydrogens on each face, which extra anions balance (two H₂O in an oxide). Restraints kept it within 21 Å, the anions apart, and each hydrogen on an anion near its face. That potential, with D3's dispersion, laid the sheet on the film and set the stack's height. Then r²SCAN+rVV10 relaxed its atoms for up to about eight steps at Γ, and r²SCAN at one other k-point lined up the sheet and the film's middle by the potentials at their atoms. The insulator's edges are medians over 6 cells of the glass alone, which PET-MAD quenched and r²SCAN relaxed. They are from PBE0 with 1/ε∞ of exact exchange, in one snapshot of PET-MAD's zero-point and 300 K vibrations. The sheet is cut from the 2H crystal, as r²SCAN+rVV10 relaxes that. Its edges are the free sheet's in HSE06, each moved as spin–orbit coupling moves r²SCAN's. The code is our DFT code, but for the crystal, the spin–orbit shifts and the glass's ε∞, which are VASP's.", "check_against_measurements": {"summary": "This method failed its check, against 20 barriers for holes by photoemission on MoS₂ and WS₂ of one or more layers. A change of insulator was 1.31 eV off (root mean square), where 0.5 was allowed and predicting no change gives 1.28. The values were 1.0 eV off, and the worst, one each of TiO₂ and ZnO, 2.5 eV. Three changes of channel on silica were 0.95 eV off, against 0.57. Six conduction edges by internal photoemission were from 0.4 eV too low to 1.4 eV too high. These figures are from before hydrogen was tethered to the anions in the melt. The channel's gap, which the barrier for electrons subtracts, is unchecked, as are the density, the permittivity and the bonds.", "properties": {}}, "caveats": ["The barriers rest on the dipoles of the film's faces, which the potential and the assumed amount of hydrogen set, and the standard errors leave that out. The potential feels no long-range field, and nothing keeps a film unpolarised. So a stack's barriers are for the film's middle, between faces whose own can differ by 2 eV. An insulator that is grown on a sheet may meet it quite differently, and its screening of the sheet's gap isn't included.", "A stack has a gap if r²SCAN gives it over 0.3 eV at its one k-point. The others are averaged in, and the mean is unsound if they are the majority.", "By our own rule, a cell is partly crystallised if its cations' strongest Bragg peak is over half a perfect crystal's. Glassy ones have 0.15 to 0.4 of it, and some lie between.", "The hybrid's gaps of these glasses can miss those of real films by about 2 eV either way. Silica's is 9.9 eV against a measured 8.9 (Afanas'ev and Stesmans, 2000).", "The quick quench leaves defects in some films, such as molecules of water, or silicon with under four anions."], "caution": "Some of these results are doubtful; see the notes after them.", "this_stack": {"electron_barrier_ev": null, "hole_barrier_ev": null, "r2scan_gap_at_one_k_point_ev": 0.061}, "mean_of_all_stacks": {"electron_barrier_ev": null, "hole_barrier_ev": null, "percent_with_a_gap": 0.0}, "partly_crystallised": true, "strongest_bragg_peak_of_the_cations": 0.722, "closest_pair_across_without_hydrogen": {"atoms": "S–Sr", "angstrom": 2.92}, "hydrogens_on_no_anion": 0, "oxygens_with_two_or_more_hydrogens": 0, "quench_ps": 15.0, "structure_from_learned_potential": {"lattice_angstrom": [[11.0, 0.0, 0.0], [-5.5, 9.526, 0.0], [0.0, 0.0, 28.341]], "sites_fractional": [["Mo", 0.1896, 0.7098, 0.054], ["S", 0.8517, 0.3767, 0.9988], ["S", 0.8534, 0.3773, 0.1106], ["Mo", 0.3528, 0.0449, 0.0547], ["S", 0.0159, 0.7092, 0.0014], ["S", 0.0241, 0.7162, 0.1064], ["Mo", 0.186, 0.2113, 0.0531], ["S", 0.8507, 0.8792, 0.9976], ["S", 0.8537, 0.8808, 0.1069], ["Mo", 0.3524, 0.5455, 0.0539], ["S", 0.0187, 0.2116, 0.9979], ["S", 0.0189, 0.2106, 0.1081], ["Mo", 0.518, 0.8764, 0.0546], ["S", 0.1849, 0.5422, 0.9979], ["S", 0.1865, 0.5447, 0.1098], ["Mo", 0.5185, 0.3775, 0.0539], ["S", 0.1881, 0.0458, 0.9979], ["S", 0.1862, 0.0455, 0.1083], ["Mo", 0.684, 0.7113, 0.053], ["S", 0.3533, 0.3778, 0.9981], ["S", 0.3514, 0.3774, 0.1087], ["Mo", 0.8525, 0.0455, 0.0531], ["S", 0.5195, 0.7133, 0.9982], ["S", 0.5191, 0.7112, 0.1094], ["Mo", 0.6873, 0.213, 0.0551], ["S", 0.3523, 0.8792, 0.9995], ["S", 0.3528, 0.8781, 0.1099], ["Mo", 0.8484, 0.54, 0.0546], ["S", 0.5203, 0.2105, 0.9995], ["S", 0.5185, 0.2119, 0.1096], ["Mo", 0.0196, 0.8822, 0.0529], ["S", 0.6855, 0.5429, 0.9987], ["S", 0.6819, 0.545, 0.1084], ["Mo", 0.0191, 0.3786, 0.0541], ["S", 0.6848, 0.0455, 0.9996], ["S", 0.6861, 0.0435, 0.1094], ["O", 0.7029, 0.0539, 0.866], ["La", 0.9449, 0.1946, 0.5692], ["O", 0.1315, 0.3512, 0.2234], ["O", 0.3474, 0.8723, 0.2742], ["Sr", 0.6376, 0.139, 0.3728], ["O", 0.1745, 0.9504, 0.469], ["Sr", 0.134, 0.6946, 0.9122], ["Sr", 0.1889, 0.6394, 0.7951], ["Sr", 0.2708, 0.5289, 0.5548], ["O", 0.0753, 0.3889, 0.6216], ["Sr", 0.3011, 0.5073, 0.4272], ["O", 0.8282, 0.0152, 0.2431], ["Sr", 0.8865, 0.5852, 0.7184], ["O", 0.0584, 0.3561, 0.5087], ["O", 0.5017, 0.7488, 0.2279], ["O", 0.969, 0.8296, 0.2113], ["Sr", 0.8828, 0.281, 0.2256], ["Sr", 0.1987, 0.2621, 0.7521], ["Sr", 0.3824, 0.5842, 0.903], ["Sr", 0.3264, 0.7668, 0.35], ["Sr", 0.2553, 0.2303, 0.6339], ["Sr", 0.9012, 0.0209, 0.3334], ["Sr", 0.9499, 0.5322, 0.6037], ["N", 0.2486, 0.3653, 0.8443], ["Sr", 0.2762, 0.1272, 0.4031], ["O", 0.8362, 0.5576, 0.3539], ["O", 0.5241, 0.5796, 0.3913], ["La", 0.8845, 0.2292, 0.7042], ["Sr", 0.0475, 0.0647, 0.2008], ["O", 0.6111, 0.1992, 0.2241], ["Sr", 0.5829, 0.5558, 0.6367], ["O", 0.3758, 0.0973, 0.6523], ["O", 0.7156, 0.4301, 0.6561], ["La", 0.2819, 0.8121, 0.4816], ["N", 0.6621, 0.1212, 0.7291], ["N", 0.0683, 0.7586, 0.657], ["O", 0.6982, 0.6047, 0.257], ["Sr", 0.6774, 0.3884, 0.2869], ["O", 0.6536, 0.4822, 0.7758], ["N", 0.9751, 0.8295, 0.8971], ["Sr", 0.5586, 0.9355, 0.7966], ["O", 0.0243, 0.4616, 0.7338], ["Sr", 0.6412, 0.8075, 0.4275], ["N", 0.6012, 0.9011, 0.3458], ["Sr", 0.9767, 0.4386, 0.3452], ["O", 0.9526, 0.1521, 0.7735], ["La", 0.6065, 0.9895, 0.267], ["O", 0.22, 0.2686, 0.4503], ["O", 0.4077, 0.7328, 0.6181], ["La", 0.6509, 0.178, 0.4952], ["Sr", 0.2221, 0.3274, 0.3011], ["Sr", 0.543, 0.2649, 0.7241], ["Sr", 0.2946, 0.1871, 0.5155], ["Sr", 0.5977, 0.855, 0.5555], ["O", 0.4122, 0.3968, 0.5723], ["Sr", 0.6107, 0.1987, 0.6165], ["La", 0.8848, 0.9156, 0.7548], ["N", 0.1636, 0.6607, 0.4201], ["O", 0.4077, 0.7324, 0.7416], ["O", 0.7402, 0.729, 0.5717], ["O", 0.3249, 0.1494, 0.774], ["O", 0.5145, 0.2654, 0.4666], ["Sr", 0.8703, 0.5868, 0.1905], ["O", 0.7128, 0.7603, 0.6964], ["O", 0.0739, 0.058, 0.694], ["O", 0.8184, 0.6321, 0.4678], ["Sr", 0.7299, 0.7811, 0.2027], ["O", 0.3797, 0.1035, 0.8804], ["Sr", 0.2231, 0.6241, 0.2373], ["O", 0.6101, 0.5919, 0.8878], ["La", 0.2023, 0.9396, 0.7124], ["Sr", 0.9315, 0.8738, 0.5053], ["O", 0.4774, 0.0107, 0.5444], ["N", 0.024, 0.8135, 0.7737], ["O", 0.1383, 0.6714, 0.5419], ["O", 0.2952, 0.2187, 0.2319], ["O", 0.786, 0.0448, 0.5061], ["O", 0.4713, 0.2119, 0.3414], ["O", 0.0493, 0.2568, 0.3615], ["N", 0.3297, 0.4576, 0.8182], ["O", 0.7585, 0.0784, 0.6253], ["N", 0.9692, 0.5226, 0.254], ["Sr", 0.5451, 0.6516, 0.3105], ["O", 0.4376, 0.7075, 0.4895], ["Sr", 0.4885, 0.3253, 0.845], ["Sr", 0.9633, 0.5035, 0.4785], ["O", 0.7626, 0.3587, 0.5478], ["Sr", 0.24, 0.5675, 0.679], ["O", 0.8158, 0.2812, 0.43], ["N", 0.3697, 0.7894, 0.8714], ["O", 0.6902, 0.803, 0.8051], ["Sr", 0.6435, 0.5046, 0.527], ["O", 0.7667, 0.219, 0.305], ["N", 0.1196, 0.9737, 0.3306], ["Sr", 0.6474, 0.4603, 0.4078], ["O", 0.895, 0.947, 0.4213], ["Sr", 0.9507, 0.7291, 0.2882], ["La", 0.5348, 0.6073, 0.7585], ["La", 0.5052, 0.0176, 0.9064], ["Sr", 0.2798, 0.8638, 0.6006], ["O", 0.7037, 0.3478, 0.8727], ["Sr", 0.9937, 0.7762, 0.4032], ["Sr", 0.5793, 0.8921, 0.6782], ["O", 0.0108, 0.5364, 0.8523], ["O", 0.0701, 0.0706, 0.5711], ["La", 0.9799, 0.1884, 0.4422], ["Sr", 0.8352, 0.6093, 0.8387], ["Sr", 0.8734, 0.2824, 0.8335], ["O", 0.2882, 0.5584, 0.3133], ["Sr", 0.1757, 0.994, 0.8379], ["O", 0.3789, 0.4375, 0.6956], ["Sr", 0.924, 0.8753, 0.6308], ["La", 0.3109, 0.0537, 0.2832], ["Sr", 0.7456, 0.8683, 0.8873], ["H", 0.19, 0.36, 0.1968], ["H", 0.5671, 0.1865, 0.1936], ["H", 0.3518, 0.2744, 0.2058], ["H", 0.4823, 0.7503, 0.1946], ["H", 0.9118, 0.759, 0.9224], ["H", 0.629, 0.5643, 0.9183], ["H", 0.7342, 0.3629, 0.9052], ["H", 0.0307, 0.9127, 0.9197]]}, "structure_after_r2scan": {"lattice_angstrom": [[11.0, 0.0, 0.0], [-5.5, 9.526, 0.0], [0.0, 0.0, 28.341]], "sites_fractional": [["Mo", 0.2079, 0.7464, 0.054], ["S", 0.8754, 0.4168, 0.9934], ["S", 0.8733, 0.409, 0.1129], ["Mo", 0.3721, 0.086, 0.0532], ["S", 0.0371, 0.7486, 0.0023], ["S", 0.0423, 0.7513, 0.1068], ["Mo", 0.2043, 0.2459, 0.0525], ["S", 0.8754, 0.9193, 0.9974], ["S", 0.8733, 0.9191, 0.1071], ["Mo", 0.3949, 0.5981, 0.052], ["S", 0.0391, 0.2485, 0.9973], ["S", 0.0385, 0.2464, 0.108], ["Mo", 0.5459, 0.9055, 0.0524], ["S", 0.209, 0.5767, 0.9991], ["S", 0.2106, 0.5778, 0.1072], ["Mo", 0.5392, 0.4178, 0.0522], ["S", 0.209, 0.0848, 0.997], ["S", 0.2108, 0.0867, 0.1088], ["Mo", 0.6944, 0.758, 0.0519], ["S", 0.3731, 0.4165, 0.997], ["S", 0.3732, 0.4178, 0.1069], ["Mo", 0.873, 0.0843, 0.0522], ["S", 0.5452, 0.7561, 0.9894], ["S", 0.5411, 0.7524, 0.113], ["Mo", 0.7181, 0.2603, 0.0528], ["S", 0.3724, 0.9136, 0.0005], ["S", 0.379, 0.9172, 0.1073], ["Mo", 0.8739, 0.5685, 0.054], ["S", 0.5432, 0.2512, 0.9981], ["S", 0.543, 0.2526, 0.107], ["Mo", 0.0463, 0.9257, 0.0534], ["S", 0.7122, 0.5884, 0.9991], ["S", 0.7061, 0.5879, 0.1065], ["Mo", 0.0265, 0.4079, 0.0531], ["S", 0.7072, 0.0856, 0.9971], ["S", 0.7063, 0.0835, 0.1083], ["O", 0.6939, 0.0346, 0.8671], ["La", 0.9359, 0.1718, 0.5714], ["O", 0.1268, 0.3411, 0.2304], ["O", 0.3444, 0.8676, 0.2759], ["Sr", 0.6231, 0.1401, 0.3749], ["O", 0.1606, 0.9346, 0.4688], ["Sr", 0.1133, 0.6681, 0.9137], ["Sr", 0.1725, 0.621, 0.7932], ["Sr", 0.2571, 0.5059, 0.5514], ["O", 0.0647, 0.3681, 0.6217], ["Sr", 0.2913, 0.4951, 0.4227], ["O", 0.8229, 0.0105, 0.2443], ["Sr", 0.8764, 0.5656, 0.7176], ["O", 0.0299, 0.3374, 0.5116], ["O", 0.5013, 0.7436, 0.2304], ["O", 0.9733, 0.836, 0.2119], ["Sr", 0.8819, 0.2792, 0.2262], ["Sr", 0.191, 0.2444, 0.7569], ["Sr", 0.3829, 0.5958, 0.8988], ["Sr", 0.3199, 0.761, 0.3507], ["Sr", 0.2457, 0.2121, 0.6353], ["Sr", 0.9034, 0.0269, 0.3349], ["Sr", 0.94, 0.5117, 0.6024], ["N", 0.2249, 0.3785, 0.843], ["Sr", 0.2665, 0.119, 0.4032], ["O", 0.8281, 0.5472, 0.3543], ["O", 0.5187, 0.5712, 0.3903], ["La", 0.8727, 0.2111, 0.7051], ["Sr", 0.0439, 0.0686, 0.2005], ["O", 0.6097, 0.1939, 0.2243], ["Sr", 0.573, 0.5355, 0.6376], ["O", 0.3661, 0.0793, 0.6534], ["O", 0.7056, 0.4106, 0.6572], ["La", 0.274, 0.7987, 0.4804], ["N", 0.6519, 0.1009, 0.73], ["N", 0.055, 0.7415, 0.6555], ["O", 0.7017, 0.6073, 0.2567], ["Sr", 0.6759, 0.3863, 0.2855], ["O", 0.6416, 0.4645, 0.7758], ["N", 0.9711, 0.8102, 0.8952], ["Sr", 0.5503, 0.9166, 0.7976], ["O", 0.0143, 0.4441, 0.7327], ["Sr", 0.639, 0.7995, 0.4287], ["N", 0.5928, 0.9, 0.3489], ["Sr", 0.9723, 0.4293, 0.346], ["O", 0.9427, 0.1346, 0.7743], ["La", 0.6041, 0.9883, 0.27], ["O", 0.2238, 0.2655, 0.4568], ["O", 0.3942, 0.7151, 0.6178], ["La", 0.6512, 0.1648, 0.4956], ["Sr", 0.2368, 0.3242, 0.3055], ["Sr", 0.5318, 0.2442, 0.7258], ["Sr", 0.2958, 0.1615, 0.5164], ["Sr", 0.5854, 0.8386, 0.5564], ["O", 0.4053, 0.3772, 0.5732], ["Sr", 0.5967, 0.1839, 0.6153], ["La", 0.8794, 0.8996, 0.7565], ["N", 0.1536, 0.6477, 0.4203], ["O", 0.3961, 0.7137, 0.7414], ["O", 0.7281, 0.7142, 0.573], ["O", 0.3217, 0.1364, 0.7794], ["O", 0.5001, 0.2083, 0.4522], ["Sr", 0.8803, 0.5979, 0.1903], ["O", 0.702, 0.7464, 0.6972], ["O", 0.066, 0.038, 0.6953], ["O", 0.8038, 0.6237, 0.4663], ["Sr", 0.7301, 0.7831, 0.2022], ["O", 0.3745, 0.105, 0.8874], ["Sr", 0.2245, 0.6162, 0.2391], ["O", 0.5999, 0.5769, 0.8881], ["La", 0.1911, 0.916, 0.7112], ["Sr", 0.9242, 0.865, 0.5053], ["O", 0.4677, 0.004, 0.5447], ["N", 0.0151, 0.79, 0.7726], ["O", 0.1291, 0.655, 0.5406], ["O", 0.2935, 0.2221, 0.229], ["O", 0.7782, 0.0228, 0.5062], ["O", 0.4592, 0.2166, 0.3369], ["O", 0.0652, 0.2609, 0.366], ["N", 0.3208, 0.4599, 0.8182], ["O", 0.7419, 0.0608, 0.6237], ["N", 0.9688, 0.5221, 0.254], ["Sr", 0.5471, 0.6541, 0.3107], ["O", 0.4294, 0.6903, 0.4899], ["Sr", 0.4776, 0.3137, 0.8466], ["Sr", 0.9501, 0.4936, 0.4777], ["O", 0.7417, 0.3541, 0.5459], ["Sr", 0.2318, 0.5444, 0.6782], ["O", 0.8153, 0.2697, 0.429], ["N", 0.3427, 0.798, 0.8675], ["O", 0.683, 0.7856, 0.8068], ["Sr", 0.6327, 0.5025, 0.5269], ["O", 0.7649, 0.2175, 0.3071], ["N", 0.1132, 0.9713, 0.3292], ["Sr", 0.6359, 0.4473, 0.4067], ["O", 0.8941, 0.9416, 0.4203], ["Sr", 0.947, 0.726, 0.2892], ["La", 0.5289, 0.5935, 0.7573], ["La", 0.5063, 0.0215, 0.9083], ["Sr", 0.2673, 0.8446, 0.5994], ["O", 0.6914, 0.3234, 0.8702], ["Sr", 0.9848, 0.7673, 0.4038], ["Sr", 0.5665, 0.8757, 0.6782], ["O", 0.9987, 0.5183, 0.8517], ["O", 0.065, 0.0524, 0.5715], ["La", 0.9783, 0.1812, 0.4447], ["Sr", 0.8231, 0.5913, 0.8374], ["Sr", 0.8681, 0.2621, 0.8339], ["O", 0.2898, 0.5543, 0.3154], ["Sr", 0.1953, 0.9481, 0.8381], ["O", 0.3679, 0.4166, 0.696], ["Sr", 0.9135, 0.8571, 0.6316], ["La", 0.3003, 0.0465, 0.281], ["Sr", 0.75, 0.859, 0.8882], ["H", 0.203, 0.3444, 0.2124], ["H", 0.5687, 0.1816, 0.1933], ["H", 0.3642, 0.2623, 0.2047], ["H", 0.4838, 0.7511, 0.1972], ["H", 0.9069, 0.7439, 0.9214], ["H", 0.6194, 0.5538, 0.9193], ["H", 0.7287, 0.348, 0.9019], ["H", 0.0301, 0.8968, 0.9157]]}, "definitions": "The barrier for holes is the channel's valence edge less the insulator's, and that for electrons is the insulator's conduction edge less the channel's. By our own rule, the glass's valence edge passes over one filled level for every 20 anions, which in oxides usually puts it 0.2 to 0.7 eV under the highest, and with nitrogen can put it further. Its conduction edge passes over up to as many empty levels that are spread over fewer than ten atoms.", "notes_on_the_results": {"caveats": ["Half or more of this design's stacks partly crystallised, so its mean barriers aren't those of a wholly amorphous insulator."], "why_null": "Most of this design's stacks have no gap, so charge can cross their interfaces and pin the line-up. The mean barriers are left null, as are those of each stack with no gap."}, "run_times": ["r²SCAN and HSE06 on the channel in our DFT code, 2 runs (3 to 12 atoms): 8 to 30 s each on 16 vCPUs (AMD EPYC, Intel Xeon).", "melt, quench and vibrations of the glass with PET-MAD, 6 runs (100 atoms): 963 to 1,903 s each on 4 vCPUs (AMD EPYC, Intel Xeon).", "r²SCAN relaxation of the glass in our DFT code, 6 runs (100 atoms): 380 to 931 s each on 16 vCPUs (AMD EPYC, Intel Xeon).", "levels of the glass in our DFT code, once with HSE06 and twice with dielectric-dependent PBE0, 6 runs (100 atoms): 345 to 885 s each on 16 vCPUs (AMD EPYC, Intel Xeon).", "melt and quench of the film with PET-MAD, 16 runs (122 atoms): 843 to 2,478 s each on 4 vCPUs (AMD EPYC, Intel Xeon).", "relaxation of the sheet on the film with PET-MAD and D3, 16 runs (158 atoms): 174 to 564 s each on 4 vCPUs (AMD EPYC, Intel Xeon).", "r²SCAN+rVV10 relaxation of the stack in our DFT code, 16 runs (158 atoms): 90 to 187 s each on 16 vCPUs (AMD EPYC, Intel Xeon)."]}